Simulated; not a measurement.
{"formula": "Ni2Rh5Pt2", "space_group": "C2/m", "property": "magnetic ground state among collinear orders", "method": {"name": "r²SCAN", "program": "dft", "known_error": "On metals of V to Ni other than oxides and halides in our tests, it told rightly whether a magnet has a net moment or is an antiferromagnet in 82 of 96, made strong magnets' net moments 14% too large on average, and gave moments to 13 of 22 that have no magnetic order. Its competing phases and elements may have used any of our builds. Put on one zero, their energies agreed within 0.13 meV per atom in nine of ten, but about one magnetic run in fifty ended in another state."}, "notes": ["The moments are spins alone, and a site's is that within a sphere whose radius is about 0.4 of its atom's shortest bond.", "A label such as Rh1 counts that element's sites, in the structure's order.", "The values with spin–orbit coupling rest on a further run, with no atom moved and the spins started along c. All the others leave it out.", "Moments that are too large can reverse the polarisation's sign, as they do in iron.", "In our tests r²SCAN made most magnetic metals' net moments too large, a few by over half. A weak moment can be several times too large, and even a large one may not be real.", "The magnetic orders were compared without spin–orbit coupling, which is strong on Rh, and can change which is lowest."], "caution": "Some of these results are doubtful; see the notes after them.", "structure": {"cell": {"a": 11.407, "b": 3.77, "c": 6.005, "beta": 108.69}, "sites": [["Ni", "4i", 0.4439, 0, 0.67], ["Rh", "2a", 0, 0, 0], ["Rh", "4i", 0.2201, 0, 0.3324], ["Rh", "4i", 0.3354, 0, 0.9975], ["Pt", "4i", 0.1092, 0, 0.6637]], "relaxed_in": "r²SCAN", "starting_structure": "a calculated one from the Alexandria database"}, "values": {"magnetic_order": "ferromagnetic", "kind_of_order_is_decided_in_this_method": true, "net_moment_μB_per_formula_unit": 6.0, "magnetisation_T": 0.57, "site_moments_μB": {"Ni": 1.04, "Rh1": 0.69, "Rh2": 0.69, "Rh3": 0.72, "Pt": 0.34}, "spin_polarisation_at_fermi_level_percent": -7, "with_spin_orbit": {"sizes_of_spin_moments_μB": {"Ni": 1.01, "Rh": 0.65, "Pt": 0.32}, "net_spin_moment_μB_per_formula_unit": 5.65}, "without_it_on_the_same_k_points": {"sizes_of_spin_moments_μB": {"Ni": 1.03, "Rh": 0.69, "Pt": 0.34}, "net_spin_moment_μB_per_formula_unit": 5.93}, "list_of_orders": [{"order": "parallel spins", "energy_meV_per_magnetic_atom": 0}, {"order": "spins opposed in none of the Rh2–Rh2 pairs at 2.68 Å, all of the Rh3–Rh3 pairs at 2.72 Å, all of the Ni–Ni pairs at 2.73 Å and none at 3.75 Å (0.4 μB on Rh)", "energy_meV_per_magnetic_atom": 24}, {"order": "spins opposed in all of the Rh2–Rh2 pairs at 2.68 Å, none of the Rh3–Rh3 pairs at 2.72 Å, all of the Ni–Ni pairs at 2.73 Å and none at 3.75 Å (0.5 μB on Rh)", "energy_meV_per_magnetic_atom": 25}]}, "ground_state": {"method": "r²SCAN", "program": "dft", "energy_above_hull_meV_per_atom": 41}, "notes_on_the_results": {"notes": ["By their coarse meshes of k-points, the list's energies can be several meV off.", "The polarisation is averaged over about 0.1 eV, and is negative since it favours the minority spin.", "This is the lowest state found from 36 collinear starts. The list's distances and energies, per Ni or Rh atom, are from rougher runs with fewer k-points, on the structure relaxed from parallel spins. With the two compared states relaxed and with the full k-points, the best other state lies 23 meV per Ni or Rh atom higher. The list leaves out further states, from +25 up."]}}